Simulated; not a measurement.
{"step": "Ti(NH2)I3* → Ti(NH)I3* + H*", "face": "TiN(100)", "about": "Part of a network of reactions for the thermal atomic layer deposition of TiN on itself. The slab was cut from the crystal at rev-vdW-DF2's lattice (a = 4.230 Å), and is 6.4 Å thick, with its lowest 50% of atoms held and N and Ti outermost. In rev-vdW-DF2 it had the lowest surface energy of 6 endings with the film's own formula, of 6 low-index faces that aren't polar, each in its smallest cell. In rev-vdW-DF2's tests of this slab with Cl, CO and an adatom, a finer k-mesh than the energies' moved an energy of adsorption by up to 0.03 eV (1.4%), a wider cell (where the site was the same) by 0.010 eV (0.5%), and more held layers by 0.12 eV (6.2%), where the percentages are of those energies' mean size. Its low work function can bring the program's warning of density in the vacuum, but 7.5 Å more vacuum moved the energies of NH₃, NH₂ and Br by under 0.001 eV (0.1% of their binding). Vibrations are taken on a rigid slab, so by the reduced mass the stretch of a bond to one of its N, other than H's, can be a quarter or more too low.", "method": "Plane-wave PAW DFT in our DFT code. rev-vdW-DF2 made the structures and vibrations, from starts that learned potentials proposed, and r²SCAN+rVV10, optB88-vdW and RPBE are single points on those structures. optB88-vdW is close kin to rev-vdW-DF2, so their agreement shows little, and RPBE has no dispersion, so it binds large fragments too weakly. A star marks what is adsorbed. Each fragment is alone in its cell on a clean face, where a film that grows is crowded and rough. Energies are electronic, with no zero-point energy unless they say so. The slab is Ti48N48, with its lowest 48 atoms held, in a cell of 1.07 nm² by 22.5 Å, with a dipole correction. Its k-mesh is 2×2 shifted for structures and 3×3 for energies, which are extrapolated from a Gaussian smearing of 0.2 eV. Each energy had a search for lower electronic states. rev-vdW-DF2's also tested for a magnet, and the other methods have spin only where it found one. Wavenumbers are with the slab held still, so by the reduced mass the stretch of a bond to one of its atoms is too low, by up to about half where that atom is much the lighter. Reactants and products are each at their lowest found, and apart, from runs that aren't among those timed here. Atoms count as bonded within 1.22 times the sum of their covalent radii plus 0.1 Å, and hollows of different stacking aren't told apart.", "search": "The learned potential PET-MAD began 18 scans and 40 guesses with the bonds half made, and refined the lowest, which it also tried at 24 other places. Another learned potential climbed from 32 copies of the lowest tops. DFT tried 1 of the lowest paths, and a lower one may exist. Moves between sites and conformers are taken to be faster than the step. One calculator jumped between all these structures, which is the likely cause of any warning on its trajectory's energy.", "known_errors": ["Against 15 barriers of small molecules on Ru, Rh, Ir and NiAl, derived from measurements (three are those of functionals that match molecular beams, one of them RPBE), the mean absolute error was 0.41 eV (46% of the mean size) in rev-vdW-DF2, 0.50 (55%) in r²SCAN+rVV10, 0.35 (39%) in optB88-vdW and 0.16 (18%) in RPBE. On average rev-vdW-DF2 put the 7 from the gas 0.56 eV (77%) too low, the 5 splittings on the surface 0.29 eV (31%) too low and the 3 recombinations 0.28 eV (22%) too high. In rev-vdW-DF2, 29 differences between them of over 0.2 eV (0.87 on average) were 58% off, and 86% had the right sign. So rev-vdW-DF2 missed our pass mark (0.2 eV and 25%, with differences under 50% off and 85% right in sign). RPBE met it. Trends between faces are barely tested. No measured case had a halogen, a precursor or a large ligand, or was on Mo or a silicide.", "In all 26 whole reactions that were checked against tabulated enthalpies (of metal halides, carbonyls and RuO₄), all four methods put the way from the gaseous precursor to the film too far uphill, by a mean 1.6 to 1.9 eV a molecule (47% to 57% of the mean size). Their spread doesn't show this error, and how it's shared among the steps is unknown.", "A random 162 steps were searched again on PET-MAD alone, about three times as hard and from another seed. In rev-vdW-DF2 its top was over 0.1 eV lower (about 14% of a typical barrier) in 24, and that much higher in 11. Only 10 of the lower ones were converged saddles that lead to the products, and those were at most 0.5 eV lower.", "As a test of the program alone, VASP made r²SCAN+rVV10 single points on the same structures for 1099 steps of smaller fragments without spin. Its barriers differed from our DFT code's by a mean 0.004 eV (0.6% of their mean size), and by at most 0.03."], "outcome": "The top is a saddle that was converged on DFT's forces, with a negative curvature along its mode. DFT relaxations from its two sides gave the structures before and after it. Those could stop at 0.05 eV/Å, so either may be a shelf and no true minimum.", "top_above_the_reactants_eV": {"rev-vdW-DF2": 1.27, "r²SCAN+rVV10": 1.32, "optB88-vdW": 1.34, "RPBE": 1.36, "range": "0.09 eV, 7% of their mean size (0.07 eV without RPBE)"}, "reaction_energy_eV": {"rev-vdW-DF2": 0.73, "r²SCAN+rVV10": 0.58, "optB88-vdW": 0.63, "RPBE": 0.67, "range": "0.15 eV, 23% of their mean size (0.15 eV without RPBE)", "signs": "agree"}, "rates": {"about": "By transition-state theory, at kT/h over the highest in free energy of the top and the two sides, with no tunnelling, diffusion or count of equivalent paths. Where two fragments meet, a constant is per site, and is to be multiplied by both coverages. The adsorbate's atoms vibrate harmonically on a rigid slab, with imaginary modes and those under 50 cm⁻¹ raised to that, which understates the entropy of what is loosely bound.", "°C": [200, 300, 400], "forward": {"rev-vdW-DF2_zero_point_change_to_the_top_eV": -0.16, "rev-vdW-DF2_prefactor_over_the_top_at_300_°C_per_s": "5.5e+12", "log10_rate_constant_per_s": {"rev-vdW-DF2": [0.9, 3.0, 4.5], "r²SCAN+rVV10": [0.4, 2.6, 4.1], "optB88-vdW": [0.2, 2.4, 4.0], "RPBE": [0.0, 2.3, 3.8], "range": [0.9, 0.7, 0.7], "range_without_RPBE": [0.7, 0.6, 0.5]}}, "backward": {"rev-vdW-DF2_zero_point_change_to_the_top_eV": 0.02, "rev-vdW-DF2_prefactor_over_the_top_at_300_°C_per_s": "4.0e+12", "log10_rate_constant_per_s": {"rev-vdW-DF2": [6.6, 7.7, 8.4], "r²SCAN+rVV10": [4.6, 6.0, 7.0], "optB88-vdW": [4.9, 6.2, 7.1], "RPBE": [5.1, 6.4, 7.3], "range": [2.0, 1.7, 1.4], "range_without_RPBE": [2.0, 1.7, 1.4]}}}, "in_rev-vdW-DF2": {"apart": {"Ti(NH2)I3*": "Ti to 1 N and 4 Ti; I to 1 Ti (×3); N to 1 Ti", "Ti(NH)I3*": "Ti to 1 N and 4 Ti; I to 1 Ti (×3); N to 1 Ti", "H*": "H to 1 Ti"}, "along_the_path": {"before": {"eV_against_the_top_on_the_structures_mesh": -1.28, "parting_N5–H6_Å": 1.02, "bonded": "Ti to 1 N and 4 Ti; I to 1 Ti (×3); N to 1 Ti"}, "top": {"eV_against_the_top_on_the_structures_mesh": 0.0, "parting_N5–H6_Å": 1.39, "bonded": "Ti to 1 N and 4 Ti; I to 1 Ti (×3); N to 1 Ti; H to 1 N and 1 Ti"}, "after": {"eV_against_the_top_on_the_structures_mesh": -0.35, "parting_N5–H6_Å": 2.17, "bonded": "Ti to 1 N and 4 Ti; I to 1 Ti (×3); N to 1 Ti; H to 1 N"}}, "at_the_top": {"bonds_to_the_slab_Å": {"Ti1–N(s)": [1.96], "Ti1–Ti(s)": [2.94, 3.02, 3.12, 3.14], "I2–Ti(s)": [2.89], "I3–Ti(s)": [2.95], "I4–Ti(s)": [2.94], "N5–Ti(s)": [2.09], "H6–N(s)": [1.29], "H6–Ti(s)": [2.06]}, "own_bonds_Å": {"Ti1–I2": 2.88, "Ti1–I3": 2.8, "Ti1–I4": 2.76, "Ti1–N5": 1.9, "N5–H7": 1.02}, "bader_charge_e": -0.58, "bader_charges_e": {"Ti1": 1.64, "I2": -0.58, "I3": -0.55, "I4": -0.55, "N5": -1.31, "H6": 0.42, "H7": 0.36}, "work_function_eV": {"clean": 3.17, "with_it": 4.33}, "d_band_centre_of_the_bonded_atoms_when_clean_eV": 0.79, "largest_move_of_a_slab_atom_Å": 0.21, "wavenumbers_cm-1": "1475i 34 44 56 70 79 85 86 97 110 190 236 302 323 459 536 642 673 1123 1419 3398", "structure_Å": "Ti1 0.00 0.00 2.07; I2 -2.68 -0.71 2.84; I3 -0.79 2.57 2.85; I4 0.69 -2.55 2.86; N5 1.78 0.68 1.98; H6 1.66 1.80 1.17; H7 2.49 0.80 2.71; Ti(s) -2.28 -0.56 -0.03; Ti(s) -0.64 2.06 -0.05; Ti(s) 2.06 0.17 -0.02; Ti(s) 0.29 -2.29 -0.04; N(s) -0.13 -0.11 0.12; N(s) 1.54 2.42 0.05"}}, "run_times": ["a search for a fragment's poses with the learned potential PET-MAD (103 atoms): 328 s on 16 vCPUs (AMD EPYC).", "a search for a step's saddles with the learned potential PET-MAD (103 atoms): 1,441 s on 16 vCPUs (Intel Xeon).", "rev-vdW-DF2 search for a saddle and its ends in our DFT code, with the learned potential PET-MAD choosing the steps (103 atoms): 326 s on 16 vCPUs (AMD EPYC).", "rev-vdW-DF2 relaxation of a slab in our DFT code (96 atoms): 72 s on 16 vCPUs (Intel Xeon).", "rev-vdW-DF2 single point on a slab in our DFT code, with a search for lower electronic states, 3 runs (96 to 103 atoms): 50 to 1,486 s each on 16 vCPUs (AMD EPYC, Intel Xeon).", "r²SCAN+rVV10 single point on a slab in our DFT code, with a search for lower electronic states, 2 runs (96 to 103 atoms): 131 to 194 s each on 16 vCPUs (AMD EPYC, Intel Xeon).", "optB88-vdW single point on a slab in our DFT code, with a search for lower electronic states, 2 runs (96 to 103 atoms): 105 to 215 s each on 16 vCPUs (Intel Xeon).", "RPBE single point on a slab in our DFT code, with a search for lower electronic states, 2 runs (96 to 103 atoms): 45 to 47 s each on 16 vCPUs (AMD EPYC, Intel Xeon).", "searches for saddles and their ends with a learned potential, and not DFT (103 atoms): 14 s on one shared H100.", "rev-vdW-DF2 force constants of an adsorbate by finite differences in our DFT code, 2 runs (103 atoms): 655 to 883 s each on 16 vCPUs (Intel Xeon)."]}